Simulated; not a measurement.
{"step": "O3* → O2* + O*", "covered_by": "O*, 12 in the cell, or 8.9 a nm²", "face": "Ru(10-15)", "about": "Part of a network of reactions for the thermal atomic layer deposition of Ru on itself. The slab was cut from the crystal at rev-vdW-DF2's lattice (a = 2.711, c = 4.276 Å), and is 7.2 Å thick, with its lowest 50% of atoms held. It has narrow (0001) terraces, between steps of both close-packed sorts. In rev-vdW-DF2's tests of this slab with Cl, CO and an adatom, a finer k-mesh than the energies' moved an energy of adsorption by up to 0.01 eV (0.6%), a wider cell (where the site was the same) by 0.01 eV (0.6%), and more held layers by 0.13 eV (7.0%), where the percentages are of those energies' mean size.", "method": "Plane-wave PAW DFT in our DFT code. rev-vdW-DF2 made the structures and vibrations, from starts that learned potentials proposed, and r²SCAN+rVV10, optB88-vdW and RPBE are single points on those structures. optB88-vdW is close kin to rev-vdW-DF2, so their agreement shows little. RPBE has no dispersion, so it binds large fragments too weakly, to the slab and to each other. A star marks what is adsorbed. Energies are electronic, with no zero-point energy unless they say so. PET-MAD ran with D3 dispersion. The slab is Ru80, with its lowest 40 atoms held, in a cell of 1.35 nm² by 22.5 Å, with a dipole correction. Its k-mesh is 2×2 shifted for structures and 3×3 for energies, which are extrapolated from a Gaussian smearing of 0.2 eV. Each energy had a search for lower electronic states. rev-vdW-DF2's also tested for a magnet, and the other methods have spin only where it found one. In a bond or a structure the slab's atoms are marked (s) and the layer's (l), and z is from the slab's highest atom under the layer alone. Atoms count as bonded within 1.22 times the sum of their covalent radii plus 0.1 Å, and hollows of different stacking aren't told apart. Wavenumbers are with the slab held still, so by the reduced mass the stretch of a bond to one of its atoms is too low, by up to about half where that atom is much the lighter. The layer is held still too, so the stretch of a heavy atom's bond to one of its light atoms can be several times too low. The layer's copies are spectators, and whatever the equation names is added to them. Every structure has that same count, which stay whole on the slab but are arranged anew, and its energy is taken against the layer alone, as its own search arranged it, which needn't be the lowest way. What is added can squeeze the spectators into the rest of a small cell, which can cost more than on a wide face at this coverage. Only a metal atom that is added, bare or in a complex, may bond to spectators, and not if one of its ligands is their like. Any other bond to one counts as another species, and so as another step. Whether such a layer would form, or last at a process's temperature, isn't tested here. Each reactant and product is at its lowest found, in a cell of its own with the whole layer. But O3* was sought by landing the free molecule, so a lower form may lie behind a barrier. A path may pass through such a form, and the values still count from the given one.", "the_layer_alone_in_rev-vdW-DF2": {"copies_by_their_bonds": {"O to 3 Ru": 8, "O to 2 Ru": 4}}, "search": "The learned potential PET-MAD began 18 scans and 40 guesses with the bonds half made, tried tops in 112 further arrangements of the spectators, and refined the lowest. DFT tried 3 of its lowest paths, and a lower one may exist. Moves between sites, of the spectators too, are taken to be faster than the step.", "known_errors": ["Against 15 barriers of small molecules on Ru, Rh, Ir and NiAl, derived from measurements (three are those of functionals that match molecular beams, one of them RPBE), the mean absolute error was 0.41 eV (46% of the mean size) in rev-vdW-DF2, 0.50 (55%) in r²SCAN+rVV10, 0.35 (39%) in optB88-vdW and 0.16 (18%) in RPBE. On average rev-vdW-DF2 put the 7 from the gas 0.56 eV (77%) too low, the 5 splittings on the surface 0.29 eV (31%) too low and the 3 recombinations 0.28 eV (22%) too high. In rev-vdW-DF2, 29 differences between them of over 0.2 eV (0.87 on average) were 58% off, and 86% had the right sign. So rev-vdW-DF2 missed our pass mark (0.2 eV and 25%, with differences under 50% off and 85% right in sign). RPBE met it. Trends between faces are barely tested. No measured case had a halogen, a precursor or a large ligand, or was on Mo or a silicide.", "That check is of clean faces. Among spectators only two values were checked, water's binding among O on Ru and CO's barrier to burning among O on Rh (with 0.44 of a layer, against the measured 0.5), and the mean absolute error was 0.18 eV (20% of the mean size) in rev-vdW-DF2, 0.33 (37%) in r²SCAN+rVV10, 0.18 (21%) in optB88-vdW and 0.27 (30%) in RPBE. These are too few for a pass.", "A lower arrangement may exist. A fragment that is no step's reactant has seldom had such a start.", "Of 161 random states and tops on covered faces, a search twice as long from another seed found one lower by over 0.1 eV for 29 (18%), by 1.12 eV at most, and only a higher one for 25. It found one for 1 of the 2 that had none.", "In 14 random cases with no spin in the narrower cells, VASP's r²SCAN+rVV10 gave the saddles' heights over their two ends within 0.008 eV of this program's on average (1.0% of their mean size), and 0.04 eV at worst."], "outcome": "On the lowest proposed path DFT found no saddle, and its start relaxed straight to the products. The top is no stationary point: DFT relaxed it with its reacting coordinates held where PET-MAD's path was highest, and with springs on any other bond within the adsorbate that was about to part.", "top_above_the_reactants_eV": {"covered": {"rev-vdW-DF2": 0.35, "r²SCAN+rVV10": 0.41, "optB88-vdW": 0.25, "RPBE": 0.44, "range": "0.19 eV, 52% of their mean size (0.16 eV without RPBE)"}}, "top_above_the_free_molecule_eV": {"covered": {"rev-vdW-DF2": -2.22, "r²SCAN+rVV10": -2.49, "optB88-vdW": -2.41, "RPBE": -1.23, "range": "1.26 eV, 60% of their mean size (0.27 eV without RPBE)", "signs": "agree"}}, "top_above_the_products_eV": {"covered": {"rev-vdW-DF2": 2.72, "r²SCAN+rVV10": 3.08, "optB88-vdW": 2.62, "RPBE": 2.32, "range": "0.76 eV, 28% of their mean size (0.46 eV without RPBE)"}}, "reaction_energy_eV": {"covered": {"rev-vdW-DF2": -2.37, "r²SCAN+rVV10": -2.68, "optB88-vdW": -2.37, "RPBE": -1.88, "range": "0.80 eV, 34% of their mean size (0.31 eV without RPBE)", "signs": "agree"}, "clean": {"rev-vdW-DF2": -3.34, "r²SCAN+rVV10": -3.54, "optB88-vdW": -3.36, "RPBE": -3.2}}, "rates": {"about": "By transition-state theory, at kT/h over the highest in free energy of the top and the two sides, with no tunnelling, diffusion or count of equivalent paths. Where two fragments meet, a constant is per site, and is to be multiplied by both coverages. The adsorbate's atoms vibrate harmonically on a rigid slab, with imaginary modes and those under 50 cm⁻¹ raised to that, which understates the entropy of what is loosely bound. They leave out the layer's own vibrations and the entropy of its arrangements.", "°C": [200, 300, 400], "forward": {"rev-vdW-DF2_zero_point_change_to_the_top_eV": -0.02, "rev-vdW-DF2_prefactor_over_the_top_at_300_°C_per_s": "8.6e+12", "log10_rate_constant_per_s": {"rev-vdW-DF2": [9.5, 10.1, 10.6], "r²SCAN+rVV10": [8.8, 9.6, 10.1], "optB88-vdW": [10.5, 10.9, 11.3], "RPBE": [8.5, 9.3, 9.9], "range": [2.0, 1.6, 1.4], "range_without_RPBE": [1.7, 1.3, 1.2]}}, "backward": {"rev-vdW-DF2_zero_point_change_to_the_top_eV": -0.04, "rev-vdW-DF2_prefactor_over_the_top_at_300_°C_per_s": "9.7e+12", "log10_rate_constant_per_s": {"rev-vdW-DF2": [-15.6, -10.5, -7.0], "r²SCAN+rVV10": [-19.5, -13.8, -9.8], "optB88-vdW": [-14.6, -9.7, -6.3], "RPBE": [-11.3, -7.0, -4.0], "range": [8.2, 6.8, 5.8], "range_without_RPBE": [4.9, 4.1, 3.5]}}, "from_the_gas": {"about": "Of an ideal gas that is trapped at every collision, and then either leaves or takes this step, on 15 sites a nm². It assumes a free way to where the path begins, which may be a ready hole in the layer, so the real chance may be orders of magnitude lower.", "collisions_per_site_and_s_at_10_Pa": [12000.0, 11000.0, 9800.0], "log10_chance_per_collision_if_the_way_in_is_free": {"rev-vdW-DF2": [0.0, 0.0, 0.0], "r²SCAN+rVV10": [0.0, 0.0, 0.0], "optB88-vdW": [0.0, 0.0, 0.0], "RPBE": [0.0, 0.0, 0.0], "range": [0.0, 0.0, 0.0], "range_without_RPBE": [0.0, 0.0, 0.0]}}}, "in_rev-vdW-DF2": {"apart": {"O3*": "O to 1 Ru (×2)", "O*": "O to 2 Ru", "O2*": "O to 1 Ru (×2)"}, "along_the_path": {"top": {"eV_against_the_top_on_the_structures_mesh": 0.0, "parting_O1–O2_Å": 1.65, "bonded": "O to 2 Ru (×2)"}, "after": {"eV_against_the_top_on_the_structures_mesh": -1.21, "parting_O1–O2_Å": 2.94, "bonded": "O to 3 Ru; O to 2 Ru"}}, "at_the_top": {"bonds_to_the_slab_Å": {"O1–Ru(s)": [2.05, 2.08], "O3–Ru(s)": [2.13, 2.17]}, "own_bonds_Å": {"O2–O3": 1.36}, "bader_charge_e": -0.97, "bader_charges_e": {"O1": -0.53, "O2": -0.04, "O3": -0.39}, "work_function_eV": {"the_layer_alone": 6.38, "with_it": 6.49}, "wavenumbers_cm-1": "352i 109 135 268 293 356 438 584 879", "to_the_nearest_spectators_Å": ["O3–O(l) 2.74", "O1–O(l) 2.80", "O3–O(l) 2.87"], "structure_Å": "O1 0.00 0.00 1.07; O2 -0.74 -0.93 2.21; O3 -1.90 -1.18 1.54; Ru(s) 0.46 -0.94 -0.73; Ru(s) -1.69 0.27 -0.06; Ru(s) -1.41 -2.59 0.02; O(l) -1.42 -3.87 1.40; O(l) 2.38 -0.80 -0.17; O(l) -4.28 -1.45 -0.04"}}, "notes": ["On the clean face's lowest proposed path DFT found no saddle, as it only falls towards the products, so there is no top to compare."], "doubts": ["The barrier to getting through the layer from the gas has no estimate here, and may be what limits this step.", "Some of these results are doubtful; see the notes after them."], "notes_on_the_results": {"doubts": ["In rev-vdW-DF2 4 of 5 starts of O3* didn't stay as they were. The lowest of those became O2* + O*, 0.93 eV below the given state, which may be short-lived.", "On PET-MAD 25 of 56 starts of O3* broke up, so it may split where it reaches the slab, as most of those starts put it in a ready hole in the layer. Its state is only the lowest that stayed whole.", "In rev-vdW-DF2 1 of 2 starts of O3* on the clean face didn't stay as they were. The lowest of those became O2* + O*, 2.28 eV below the given state, which may be short-lived.", "On PET-MAD 47 of 48 starts of O3* on the clean face broke up, so it may split as it lands. Its state is only the lowest that stayed whole.", "In rev-vdW-DF2 2 of 3 starts of O2* on the clean face didn't stay as they were. The lowest of those became 2 O*, 2.82 eV below the given state, which may be short-lived.", "On PET-MAD 13 of 40 starts of O2* on the clean face broke up, so it may split as it lands. Its state is only the lowest that stayed whole."]}, "run_times": ["a search for a fragment's layers with the learned potential PET-MAD (112 atoms): 3,385 s on 16 vCPUs (AMD EPYC).", "anneals by molecular dynamics, and relaxations with a learned potential, and not DFT (92 atoms): 122 s on one shared H100.", "relaxations with a learned potential, and not DFT (92 atoms): 2 s on one shared H100.", "rev-vdW-DF2 relaxation of a slab in our DFT code, 5 runs (92 atoms): 61 to 129 s each on 16 vCPUs (AMD EPYC).", "rev-vdW-DF2 single point on a slab in our DFT code, with a search for lower electronic states, 3 runs (92 to 95 atoms): 49 to 700 s each on 16 vCPUs (AMD EPYC, Intel Xeon).", "a search for a fragment's poses with the learned potential PET-MAD (83 atoms): 465 s on 16 vCPUs (AMD EPYC).", "a search for a step's saddles with the learned potential PET-MAD, 2 runs (83 to 95 atoms): 1,757 to 2,034 s each on 16 vCPUs (AMD EPYC, Intel Xeon).", "a search for a fragment's poses among spectators with the learned potential PET-MAD (95 atoms): 609 s on 16 vCPUs (AMD EPYC).", "rev-vdW-DF2 search for a saddle and its ends in our DFT code, with the learned potential PET-MAD choosing the steps (95 atoms): 5,679 s on 16 vCPUs (Intel Xeon).", "r²SCAN+rVV10 single point on a slab in our DFT code, with a search for lower electronic states, 2 runs (92 to 95 atoms): 301 to 628 s each on 16 vCPUs (AMD EPYC, Intel Xeon).", "optB88-vdW single point on a slab in our DFT code, with a search for lower electronic states, 2 runs (92 to 95 atoms): 79 to 114 s each on 16 vCPUs (AMD EPYC).", "RPBE single point on a slab in our DFT code, with a search for lower electronic states, 2 runs (92 to 95 atoms): 82 to 83 s each on 16 vCPUs (AMD EPYC, Intel Xeon).", "rev-vdW-DF2 force constants of an adsorbate by finite differences in our DFT code (95 atoms): 353 s on 16 vCPUs (AMD EPYC)."]}